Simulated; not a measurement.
{"material": "amorphous Hf₆₂La₃₀Ta₈ oxide", "nominal_atomic_percent": {"Hf": 21.45, "La": 10.38, "O": 65.4, "Ta": 2.77}, "how_its_cells_were_made": "The learned potential PET-MAD-S 1.6 cooled 6 melts of about 102 atoms (starting temperature 4400 to 4500 K) at 97 to 99 K/ps, with its pressure corrected to DFT's, to 45% of their starting temperature, and then to 300 K in a few ps. VASP, in r²SCAN+rVV10 without spin, then relaxed each glass's atoms and volume at 0 K. Springs kept the hot anions from pairing. So fast a quench leaves more disorder than a real glass has, and the composition may really crystallise or unmix.", "cell": "Number 2 of 6. One cell's values scatter about the glass's.", "atoms_in_the_cell": {"Hf": 22, "La": 11, "O": 68, "Ta": 3}, "structure": {"method": "A learned potential's quench, last relaxed in r²SCAN+rVV10 by our DFT code.", "cubic_cell_side_angstrom": 11.209, "positions_angstrom": {"Hf": [[10.01, 10.77, 2.9], [1.13, 0.58, 8.2], [10.66, 1.68, 5.27], [3.91, 1.7, 10.06], [8.96, 5.55, 1.48], [7.12, 2.73, 0.12], [10.19, 5.93, 8.78], [1.59, 6.75, 5.98], [6.38, 10.67, 9.22], [9.59, 2.42, 8.24], [0.82, 4.38, 3.91], [2.2, 5.81, 9.57], [6.07, 5.06, 2.58], [9.78, 0.34, 10.81], [7.66, 0.05, 5.71], [5.12, 4.54, 9.0], [4.73, 1.13, 6.91], [5.04, 8.8, 5.45], [2.23, 3.19, 6.73], [5.52, 7.39, 0.06], [3.46, 7.33, 2.62], [3.49, 3.99, 1.19]], "La": [[0.05, 3.78, 0.31], [4.65, 5.25, 5.53], [8.62, 4.74, 5.44], [2.12, 10.61, 5.07], [10.48, 9.08, 7.17], [5.22, 10.59, 1.4], [3.58, 8.94, 8.57], [0.02, 7.58, 3.19], [1.79, 0.98, 1.89], [7.56, 8.11, 3.31], [8.77, 8.4, 10.91]], "O": [[5.9, 8.88, 7.6], [11.02, 1.44, 0.73], [4.79, 2.6, 8.36], [3.64, 0.92, 3.62], [6.76, 3.96, 9.89], [0.16, 0.05, 6.33], [5.99, 0.96, 10.7], [8.86, 1.82, 6.54], [8.21, 10.45, 9.87], [9.03, 0.67, 4.31], [11.05, 5.93, 5.06], [8.84, 2.1, 10.15], [10.8, 5.19, 2.3], [0.25, 2.52, 7.36], [10.0, 7.88, 9.09], [6.12, 1.39, 2.49], [3.72, 8.96, 3.87], [3.66, 1.88, 0.86], [5.99, 1.29, 5.26], [2.6, 1.17, 6.9], [3.12, 4.72, 7.99], [6.62, 0.49, 7.51], [1.67, 3.41, 2.19], [4.1, 2.89, 5.81], [1.68, 7.71, 1.55], [9.58, 9.19, 3.92], [6.51, 7.31, 5.67], [0.48, 4.68, 9.38], [1.98, 1.69, 9.64], [3.91, 3.75, 10.41], [4.34, 6.41, 9.75], [8.42, 9.78, 6.71], [9.29, 4.33, 7.86], [2.21, 4.84, 5.57], [8.0, 5.72, 3.35], [10.46, 0.58, 8.87], [1.95, 7.83, 10.12], [8.81, 6.79, 7.11], [0.34, 0.65, 3.74], [2.65, 10.5, 0.21], [6.39, 3.91, 4.35], [4.22, 3.89, 3.2], [5.71, 3.68, 1.17], [10.19, 3.48, 4.42], [4.39, 5.89, 1.36], [1.56, 9.89, 8.12], [0.57, 9.91, 2.07], [4.15, 10.38, 6.27], [8.53, 3.6, 1.24], [7.02, 7.28, 9.52], [0.84, 6.66, 7.81], [4.16, 8.45, 1.11], [4.32, 0.08, 8.8], [11.0, 9.79, 10.78], [3.55, 7.44, 6.34], [5.19, 6.65, 3.62], [5.35, 9.26, 10.24], [6.71, 8.83, 1.24], [6.14, 5.54, 7.48], [2.03, 5.11, 0.2], [0.93, 8.53, 5.35], [1.3, 2.66, 4.98], [6.51, 9.9, 4.56], [2.09, 6.29, 3.69], [8.9, 10.79, 1.27], [6.98, 6.23, 1.05], [9.37, 7.55, 1.76], [9.63, 5.72, 10.75]], "Ta": [[5.09, 2.16, 3.8], [1.41, 9.12, 0.29], [7.04, 7.26, 7.59]]}}, "density": {"method": "The volume that VASP's r²SCAN+rVV10 gave after the learned potential's quench.", "known_error": "It was 4% from the measured density (root mean square) in 45 oxide glasses and dense films.", "g_per_cm3": 8.35}, "thermal_conductivity": {"method": "Calculated by the harmonic theory of Allen and Feldman, in r²SCAN+rVV10 without spin, by our plane-wave PAW DFT code. That relaxed the cell's atoms again at its volume, to 0.003 eV/Å, and found its force constants by perturbation theory, at 500 eV and Γ. They were interpolated to 4×4×4 wavevectors, with the long-ranged forces of the Born charges. A mode's diffusivity sums its couplings to the others by the heat flux, and we gave that sum's delta function a Gaussian's standard deviation of 0.98 meV, which is four spacings of the lower half of the modes. The modes have Bose–Einstein statistics, and the structure is frozen at every temperature. Anharmonicity, the long free paths of sound waves, any electrons' heat and a film's interfaces are left out.", "known_error": "It usually reads low, and it failed its check on films. For about 55 bulk oxide glasses at room temperature, it gave a median 0.8 of the measured value, and 0.65 to 1.1 for eight in ten. About a quarter of those were measured as diffusivities, which we multiplied by our own heat capacities. For 19 oxide and nitride films the median was 0.8 too, but that range was 0.5 to 1.6, and it predicted the changes between one laboratory's films no better than assuming none. In–Zn and In–Ga–Zn oxides read 0.45 to 0.75, and no oxide of Hf or Zr could be checked. Other temperatures are nearly unchecked, and the cold values can be much lower still, as Si₃N₄'s was at 100 K.", "at_300_k_w_per_m_k": 0.771, "along_x_y_and_z_at_300_k_w_per_m_k": [0.735, 0.786, 0.79], "by_temperature_w_per_m_k": {"100 K": 0.394, "150 K": 0.535, "200 K": 0.641, "250 K": 0.717, "300 K": 0.771, "400 K": 0.837, "500 K": 0.874, "600 K": 0.896}}, "dielectric_response": {"method": "Perturbation theory in r²SCAN+rVV10 by our DFT code, on a shifted 2×2×2 mesh, with the ions' part from the harmonic modes at Γ. One soft mode can dominate that part in a cell.", "known_error": "These weren't themselves checked against measurements. In 356 oxide cells both constants were a median 2% above those of a method in VASP, whose static constant erred by about 25% against measured oxides. That one was 1.6 to 1.8 times too high for five of nine films with much La or Zr, and only 0.4 to 0.6 of the four highest measured constants, those of Nb₂O₅, SrTa₂O₆, LaLuO₃ and a bismuth borate.", "electronic_dielectric_constant": 4.33, "static_dielectric_constant": 21.2, "mean_born_charges_e": {"Hf": 4.95, "La": 4.22, "O": -2.53, "Ta": 5.55}}, "run_times": ["r²SCAN+rVV10 relaxation, perturbation theory with a field and Allen–Feldman sums in our DFT code (104 atoms): 848 s on 16 vCPUs (AMD EPYC)."]}